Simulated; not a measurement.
{"formula": "Ba7Fe(BO3)6", "space_group": "P-1", "property": "relaxed structure and formation energy", "method": {"name": "r²SCAN", "program": "dft", "known_error": "On oxides and halides in our tests, it missed measured formation enthalpies by 0.07 eV per atom and volumes by 1% on average. Its competing phases and elements may have used any of our builds. Put on one zero, their energies agreed within 0.13 meV per atom in nine of ten, but about one magnetic run in fifty ended in another state."}, "notes": ["A learned potential took the relaxation's first steps, and DFT finished it. No distortion of lower symmetry was looked for, except any that an order of spins or orbitals brings, so the crystal may be unstable against one.", "The hull is built from a list of measured and predicted phases of these elements, in the same method. Most of those were relaxed by a learned potential and then loosely by DFT, which in a few left the potential's cell as it was.", "In our tests the cohesive energies of 22 transition metals missed by 0.4 eV per atom on average, and a compound carries its elements' errors in proportion.", "A label such as Ba1 counts that element's sites, in the structure's order.", "r²SCAN can choose the wrong magnetic order, or give one to a crystal that really has none."], "caution": "Some of these results are doubtful; see the notes after them.", "values": {"formation_energy_eV_per_atom": -2.851, "energy_above_hull_meV_per_atom": 15, "cohesive_energy_eV_per_atom": 6.2, "band_gap_eV": 0.55, "gap_is_direct": true, "least_direct_gap_eV": 0.55, "density_g_per_cm3": 4.85, "volume_Å3_per_atom": 14.65, "magnetic_order": "ferromagnetic", "kind_of_order_is_decided_in_this_method": false, "net_moment_μB_per_formula_unit": 4.0, "dimensions_of_bonding": 3, "is_polar": false, "nearest_neighbours_Å": {"B–O": 1.36, "Fe–O": 1.9, "Ba–O": 2.61}, "neighbours": {"Ba1": "6 O (4 at 2.63 and 2 at 2.66 Å) [BaO₆ octahedron, angles 81 to 99°]", "Ba2 and Ba4": "9 O at 2.63 to 3.15 Å", "Ba3": "8 O at 2.61 to 3.04 Å [1 more O at 3.15 Å]", "Fe": "6 O (4 at 1.90 and 2 at 2.14 Å) [FeO₆ octahedron, uneven bonds, angles 84 to 96°]", "B1, B2 and B3": "3 O at 1.36 to 1.43 Å", "O1, O3 and O6": "1 B at 1.36 to 1.38 Å and 3 Ba at 2.61 to 2.69 Å", "O2, O4 and O8": "1 B at 1.36 to 1.38 Å and 4 Ba at 2.77 to 3.14 Å", "O5": "1 B at 1.43 Å, 1 Fe at 1.90 Å (B–O–Fe 144°) and 3 Ba (1 at 2.78, 1 at 2.89 and 1 at 3.15 Å)", "O7": "1 B at 1.40 Å, 1 Fe at 2.14 Å (B–O–Fe 139°) and 3 Ba (1 at 2.73, 1 at 2.81 and 1 at 3.00 Å)", "O9": "1 B at 1.43 Å, 1 Fe at 1.90 Å (B–O–Fe 141°) and 2 Ba at 2.76 and 2.93 Å"}, "shortest_distances_of_other_pairs_Å": {"Ba–B": 3.08, "Ba–Fe": 3.56}, "lowest_mixture_of_other_formulas": [{"formula": "Ba3(BO3)2", "space_group": "C2/c", "share_of_atoms": 0.516, "formation_energy_eV_per_atom": -3.026, "structure_is_from": "our own calculations"}, {"formula": "BaB2O4", "space_group": "P2_1/c", "share_of_atoms": 0.328, "formation_energy_eV_per_atom": -2.903, "structure_is_from": "our own calculations"}, {"formula": "BaFeO3", "space_group": "R3m", "share_of_atoms": 0.156, "formation_energy_eV_per_atom": -2.263}], "energy_above_that_mixture_meV_per_atom": 15}, "structure": {"cell": {"a": 8.081, "b": 8.091, "c": 8.336, "alpha": 106.02, "beta": 105.34, "gamma": 105.82}, "sites": [["Ba", "1a", 0, 0, 0], ["Ba", "2i", 0.1712, 0.6586, 0.2648], ["Ba", "2i", 0.2665, 0.1691, 0.6628], ["Ba", "2i", 0.342, 0.7243, 0.8264], ["Fe", "1h", 0.5, 0.5, 0.5], ["B", "2i", 0.0666, 0.3116, 0.3855], ["B", "2i", 0.3127, 0.3858, 0.0583], ["B", "2i", 0.3782, 0.069, 0.3156], ["O", "2i", 0.0021, 0.3067, 0.2157], ["O", "2i", 0.0409, 0.7725, 0.5367], ["O", "2i", 0.2031, 0.0067, 0.3127], ["O", "2i", 0.2081, 0.4492, 0.9488], ["O", "2i", 0.2549, 0.4226, 0.4972], ["O", "2i", 0.3107, 0.2087, 0.9951], ["O", "2i", 0.4279, 0.5038, 0.2347], ["O", "2i", 0.4525, 0.9604, 0.225], ["O", "2i", 0.4997, 0.2553, 0.4265]], "relaxed_in": "r²SCAN", "before_relaxation": {"source": "a guess, made by putting other elements into another crystal's structure, and relaxing or resizing it with learned potentials", "space_group": "R-3", "cell": {"a": 13.097, "c": 9.606}, "sites": [["Ba", "3a", 0, 0, 0], ["Ba", "18f", 0.0408, 0.4691, 0.2994], ["Fe", "3b", 0, 0, 0.5], ["B", "18f", 0.0552, 0.1858, 0.2583], ["O", "18f", 0.0043, 0.2517, 0.2216], ["O", "18f", 0.0322, 0.1381, 0.3947], ["O", "18f", 0.0411, 0.8685, 0.1729]]}}, "notes_on_the_results": {"notes": ["The crystal's relaxation began in space group R-3 with 32 atoms in the primitive cell, and didn't keep that symmetry.", "Through its 6 to 9 O, each Ba shares faces with 0 to 2 Ba and 0 to 1 Fe, edges with 0 to 6 Ba, 0 to 1 Fe and 0 to 3 B, and corners with 5 to 12 Ba and 3 to 6 B. Through its 6 O, Fe shares faces with 4 Ba, edges with 2 Ba, and corners with 6 B. Through their 3 O, B1 and B2 each share edges with 3 Ba, and corners with 4 Ba and 1 Fe. Through its 3 O, B3 shares edges with 2 Ba, and corners with 5 Ba and 1 Fe.", "The formation energy is relative to bcc Ba, ferromagnetic bcc Fe, α-rhombohedral B and O₂ molecules.", "The BaB₂O₄ in the mixture lies 8 meV per atom below a measured form, which is in space group R3c (COD 2015570).", "No other structure of this formula was found to lie lower.", "The magnetic order is undecided, since the lowest states are too close to rank with confidence. The spins lie 8.1 Å or more apart and hardly couple, so they would be paramagnetic at all but the lowest temperatures.", "The starting structure's symmetry leaves electrons in a partly filled degenerate level, so strains that split it were tried too, and led to this state.", "The band gap is direct, at the zone-boundary point k = (0, 0, 0.5). Both edges of the gap belong to the majority spin. The conduction bands are as low at the zone-boundary point k = (0.5, −0.5, 0), to within 0.01 eV. Here k is in the reciprocal axes of the conventional cell.", "Without a U, the gap in r²SCAN of a compound with moments on an open d shell can be several times too narrow."]}, "run_times": {"relaxation_and_ground_state": ["The learned potential PET-OMat, first guess at the structure, which DFT may not use (32 atoms): 11 s on 4 vCPUs (AMD EPYC).", "r²SCAN single point, 21 runs: from 7 s (32 atoms, 4×4×4 k-mesh, light settings) to 86 s (32 atoms, 96 k-points, spin-polarised) on 16 vCPUs (AMD EPYC), summing to 9.3 min.", "r²SCAN relaxation, 4 runs (32 atoms, spin-polarised): from 37 s (100 k-points, 7 steps) to 2.5 min (96 k-points, 11 steps) on 16 vCPUs (AMD EPYC), summing to 6.6 min.", "r²SCAN single point with band energies, 2 runs (32 atoms, 96 k-points, spin-polarised): 44 s (bands at 22 k-points) and 1.9 min (bands at 199 k-points) on 16 vCPUs (AMD EPYC).", "Together these used 5.0 vCPU-hours."]}}